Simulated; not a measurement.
{"material": "KTaO₃/BiAl₀.₂₅Sc₀.₇₅O₃ on BiAl₀.₂₅Sc₀.₇₅O₃(001)", "family": "junctions of perovskite oxides", "design": {"substrate": "BiAl0.25Sc0.75O3", "face": "001", "first": "KTaO3", "second": "BiAl0.25Sc0.75O3"}, "junction": "KTaO₃/BiAl₀.₂₅Sc₀.₇₅O₃ on BiAl₀.₂₅Sc₀.₇₅O₃(001)", "structure": "perovskite", "substrate": "BiAl₀.₂₅Sc₀.₇₅O₃", "face": "(001)", "method": {"program": "dft", "version": "0.2.0 for most permittivities and relaxations of superlattices", "settings": "PAW at 520 eV. Each layer is relaxed in r²SCAN as a strained bulk crystal. Its band edges are those of a dielectric-dependent hybrid, which is PBE0 with its share of exact exchange set once to the inverse of the layer's electronic permittivity in r²SCAN. r²SCAN adds the shifts from a finer k-mesh and from spin–orbit coupling. The potentials at the atoms of an r²SCAN superlattice line up the two layers, whose middles are held while the interfaces relax, and the barriers are the mean of its two interfaces'."}, "check_against_measurements": {"summary": "The barrier for holes was compared with five measured junctions (Schafranek et al., 2011; Treske et al., 2015; Baniecki et al., 2017; Kim et al., 2019; Hoffmann et al., 2026), which are too few for a verdict. Two of the five are photoemission values that their authors think 0.3 and 0.4 eV too small, and two more junctions were left out since laboratories disagree. Its mean error was 0.58 eV in a value, more than the measured values' mean size of 0.34 eV, and 0.43 eV in a change between two junctions, which beats predicting no change (0.73 eV) only through one of the five. Two barriers calculated as 1.1 eV were measured as 0.16 and 0.30 eV, and one calculated as −0.54 eV as 0.15 eV. HSE06, which hadn't been chosen beforehand, did better on the same five, with 0.37 eV in a value and 0.16 eV in a change. The barrier for electrons did worse than predicting no change, with a mean error of 1.2 eV on six junctions, whose values were derived from valence offsets and gaps, or from tunnelling fits that their authors call underestimates (Kim et al., 2017 and 2019; Cho et al., 2021). Alloys and the gaps are unchecked.", "properties": {"barrier for holes": {"bar": "missed, with too few cases, an error in a change of 0.43 eV, against a bar of 0.35 and 0.73 for predicting no change, and an error in a value of 0.58 eV, against a bar of 0.17", "least_change_taken_as_resolved": "0.75 eV"}}, "failed": {"barrier for electrons": "an error in a change of 0.83 eV, against a bar of 0.13 and 0.27 for predicting no change"}}, "warnings": "An alloy is one small ordered cell, the interfaces are undoped, and the atoms don't vibrate. Whether a layer could be grown, or would relax its strain, separate or take another structure, is untested. Each bulk layer keeps a centre of inversion, so a ferroelectric is calculated unpolarised. The superlattice's free planes can polarise. In five junctions with a titanate, barring their moves in the plane changed the r²SCAN line-up by up to 0.05 eV. Relaxed in the DFT code's r²SCAN, eleven alloys' lattice constants lay from 0.1% below to 0.8% above the interpolated ones, so an alloy's strains can be out by that much. Two B cations in equal amounts are in rock-salt order, whose gap may be far from a random alloy's. The layers share an AO plane at one interface and a BO₂ plane at the other, and the barriers are the mean of the two. Those planes leave no charge even where the cations' valences differ, so any electron gas is left out.", "definitions": "The barrier for electrons is the second layer's conduction edge less the first's, and that for holes is the first's valence edge less the second's. Of the four methods, the last is the result, and the only one that the check against measurements speaks of. The substrate only sets the lattice in the plane. Strain is positive under tension, against a lattice that in an alloy is interpolated linearly between calculated ones.", "barriers_from_the_first_layer_into_the_second_eV": {"r²SCAN": {"electrons": 1.104, "holes": -0.64}, "HSE06": {"electrons": 1.0, "holes": -0.853}, "dielectric-dependent hybrid": {"electrons": 0.885, "holes": -0.989}, "that hybrid with spin–orbit coupling": {"electrons": 0.466, "holes": -0.956}}, "calculated_alignment": "staggered (type II)", "layers": [{"material": "KTaO₃", "is_an_ordered_model_of_an_alloy": false, "strains_along_the_cell_vectors_in_the_plane_percent": [-0.58, -0.58], "principal_strains_in_the_plane_percent": [-0.58, -0.58], "strain_along_the_growth_percent": 0.21, "mean_bonds_A": {"Ta–O": 1.989}, "mean_B_O_B_angles_degrees": {"in the plane": 179.9, "across the plane": 179.9}, "electronic_permittivity_r2scan": 4.89, "share_of_exact_exchange": 0.204, "orbitals_of_the_edges_r2scan": {"valence": {"O 2p": 1.0}, "conduction": {"Ta 5d": 1.0}}, "gap_eV": {"r²SCAN": 2.643, "HSE06": 3.598, "dielectric-dependent hybrid": 3.94, "that hybrid with spin–orbit coupling": 3.793}, "structure_before_relaxing_A": {"symbols": ["O", "O", "O", "O", "O", "O", "O", "O", "O", "O", "O", "O", "Ta", "Ta", "Ta", "Ta", "K", "K", "K", "K"], "cell": [[5.61, 0.0, 0.0], [0.0, 5.61, 0.0], [0.0, 0.0, 8.008132]], "positions": [[1.26225, 1.54275, -0.200214], [4.06725, 1.26225, 0.200214], [1.54275, 4.34775, -0.200214], [4.34775, 4.06725, 0.200214], [0.280486, 0.0, 2.002033], [2.524514, 2.805, 2.002033], [1.26225, 1.54275, 4.204279], [4.06725, 1.26225, 3.803852], [1.54275, 4.34775, 4.204279], [4.34775, 4.06725, 3.803852], [-0.280486, 0.0, 6.006099], [3.085486, 2.805, 6.006099], [0.0, 0.0, 0.0], [2.805, 2.805, 0.0], [0.0, 0.0, 4.004066], [2.805, 2.805, 4.004066], [2.805, 0.0, 2.002033], [0.0, 2.805, 2.002033], [2.805, 0.0, 6.006099], [0.0, 2.805, 6.006099]]}, "structure_after_relaxing_A": {"symbols": ["O", "O", "O", "O", "O", "O", "O", "O", "O", "O", "O", "O", "Ta", "Ta", "Ta", "Ta", "K", "K", "K", "K"], "cell": [[5.61, 0.0, 0.0], [0.0, 5.61, 0.0], [0.0, 0.0, 7.996778]], "positions": [[1.402044, 1.402951, 7.99608], [4.207044, 1.402049, 0.000698], [1.402956, 4.207951, 7.99608], [4.207956, 4.207049, 0.000698], [0.000943, 0.000114, 1.999195], [2.804057, 2.805114, 1.999195], [1.402044, 1.402951, 3.999088], [4.207044, 1.402049, 3.997691], [1.402956, 4.207951, 3.999088], [4.207956, 4.207049, 3.997691], [5.609057, -0.000114, 5.997584], [2.805943, 2.804886, 5.997584], [0.0, 0.0, -0.0], [2.805, 2.805, -0.0], [0.0, 0.0, 3.998389], [2.805, 2.805, 3.998389], [2.805113, 2e-06, 1.999195], [-0.000113, 2.805002, 1.999195], [2.804887, -2e-06, 5.997584], [0.000113, 2.804998, 5.997584]]}}, {"material": "BiAl₀.₂₅Sc₀.₇₅O₃", "is_an_ordered_model_of_an_alloy": true, "strains_along_the_cell_vectors_in_the_plane_percent": [0.0, 0.0], "principal_strains_in_the_plane_percent": [0.0, 0.0], "strain_along_the_growth_percent": 0.12, "mean_bonds_A": {"Al–O": 1.963, "Sc–O": 2.107}, "mean_B_O_B_angles_degrees": {"in the plane": 146.7, "across the plane": 146.7}, "electronic_permittivity_r2scan": 6.11, "share_of_exact_exchange": 0.164, "orbitals_of_the_edges_r2scan": {"valence": {"O 2s": 0.005, "O 2p": 0.812, "Sc 4s": 0.005, "Sc 3d": 0.014, "Bi 6s": 0.151, "Bi 6p": 0.009}, "conduction": {"O 2s": 0.135, "O 2p": 0.146, "Sc 4s": 0.009, "Sc 3d": 0.138, "Bi 6p": 0.567}}, "gap_eV": {"r²SCAN": 3.107, "HSE06": 3.745, "dielectric-dependent hybrid": 3.836, "that hybrid with spin–orbit coupling": 3.303}, "structure_before_relaxing_A": {"symbols": ["O", "O", "O", "O", "O", "O", "O", "O", "O", "O", "O", "O", "Al", "Sc", "Sc", "Sc", "Bi", "Bi", "Bi", "Bi"], "cell": [[5.61, 0.0, 0.0], [0.0, 5.61, 0.0], [0.0, 0.0, 7.934]], "positions": [[1.26225, 1.54275, -0.198343], [4.06725, 1.26225, 0.198343], [1.54275, 4.34775, -0.198343], [4.34775, 4.06725, 0.198343], [0.280509, 0.0, 1.9835], [2.524491, 2.805, 1.9835], [1.26225, 1.54275, 4.165343], [4.06725, 1.26225, 3.768657], [1.54275, 4.34775, 4.165343], [4.34775, 4.06725, 3.768657], [-0.280509, 0.0, 5.9505], [3.085509, 2.805, 5.9505], [0.0, 0.0, 0.0], [2.805, 2.805, 0.0], [0.0, 0.0, 3.967], [2.805, 2.805, 3.967], [2.805, 0.0, 1.9835], [0.0, 2.805, 1.9835], [2.805, 0.0, 5.9505], [0.0, 2.805, 5.9505]]}, "structure_after_relaxing_A": {"symbols": ["O", "O", "O", "O", "O", "O", "O", "O", "O", "O", "O", "O", "Al", "Sc", "Sc", "Sc", "Bi", "Bi", "Bi", "Bi"], "cell": [[5.61, 0.0, 0.0], [0.0, 5.61, 0.0], [-0.010955, -0.018194, 7.943475]], "positions": [[1.027135, 1.592874, 7.577507], [4.011327, 1.090792, 0.409479], [1.587719, 4.501014, 7.533997], [4.57191, 3.998932, 0.365968], [0.556225, 0.142906, 1.875035], [2.212421, 2.94118, 1.968798], [1.057369, 1.715339, 4.401684], [3.844711, 1.045885, 3.561608], [1.754334, 4.545921, 4.381868], [4.541676, 3.876467, 3.541791], [5.042821, -0.1611, 6.06844], [3.386624, 2.650626, 5.974678], [0.0, -0.0, -0.0], [2.805, 2.805, -0.0], [-0.005477, -0.009097, 3.971738], [2.799523, 2.795903, 3.971738], [2.852802, -0.195384, 1.957953], [-0.035645, 2.578407, 1.918063], [2.746243, 0.17719, 5.985523], [0.024691, 3.013399, 6.025412]]}}], "superlattice": {"thicknesses_A": {"BiAl₀.₂₅Sc₀.₇₅O₃": 21.8, "KTaO₃": 26.0}, "atoms_held": [1, 3, 6, 8, 11, 14, 17, 20, 23, 26, 29, 31, 34, 36, 39, 42, 45, 48, 51, 53, 56, 59, 63, 66, 70, 73, 76, 79, 82, 85, 89, 92, 95, 98, 102, 105, 108, 111, 115, 118], "structure_before_relaxing_A": {"symbols": ["O", "O", "O", "O", "O", "O", "O", "O", "O", "O", "O", "O", "O", "O", "O", "O", "O", "O", "O", "O", "O", "O", "O", "O", "O", "O", "O", "O", "O", "O", "O", "O", "O", "Al", "Al", "Al", "Sc", "Sc", "Sc", "Sc", "Sc", "Sc", "Sc", "Sc", "Bi", "Bi", "Bi", "Bi", "Bi", "Bi", "Bi", "Bi", "Bi", "Bi", "Bi", "O", "O", "O", "O", "O", "O", "O", "O", "O", "O", "O", "O", "O", "O", "O", "O", "O", "O", "O", "O", "O", "O", "O", "O", "O", "O", "O", "O", "O", "O", "O", "O", "O", "O", "O", "O", "O", "O", "O", "Ta", "Ta", "Ta", "Ta", "Ta", "Ta", "Ta", "Ta", "Ta", "Ta", "Ta", "Ta", "Ta", "K", "K", "K", "K", "K", "K", "K", "K", "K", "K", "K", "K", "K"], "cell": [[5.61, 0.0, 0.0], [0.0, 5.61, 0.0], [-0.030126, -0.050033, 47.834085]], "positions": [[1.007964, 1.561034, 47.468117], [1.027135, 1.592874, 7.577507], [1.01618, 1.57468, 15.520982], [4.000372, 1.072598, 8.352954], [3.989417, 1.054404, 16.296429], [1.568548, 4.469174, 47.424606], [1.587719, 4.501014, 7.533997], [1.576764, 4.48282, 15.477472], [4.560955, 3.980738, 8.309443], [4.55, 3.962544, 16.252918], [0.556225, 0.142906, 1.875035], [0.54527, 0.124712, 9.81851], [0.534315, 0.106518, 17.761985], [2.212421, 2.94118, 1.968798], [2.201466, 2.922986, 9.912273], [2.190511, 2.904792, 17.855748], [1.057369, 1.715339, 4.401684], [1.046414, 1.697145, 12.345159], [1.035459, 1.678951, 20.288634], [3.844711, 1.045885, 3.561608], [3.833756, 1.027691, 11.505083], [3.822801, 1.009497, 19.448558], [1.754334, 4.545921, 4.381868], [1.743379, 4.527727, 12.325343], [1.732424, 4.509533, 20.268818], [4.541676, 3.876467, 3.541791], [4.530721, 3.858273, 11.485266], [4.519766, 3.840079, 19.428741], [5.042821, 5.4489, 6.06844], [5.031866, 5.430706, 14.011915], [3.386624, 2.650626, 5.974678], [3.375669, 2.632432, 13.918153], [3.364714, 2.614238, 21.861628], [-0.0, 0.0, -0.0], [5.599045, 5.591806, 7.943475], [5.58809, 5.573612, 15.88695], [2.794045, 2.786806, 7.943475], [2.78309, 2.768612, 15.88695], [5.604523, 5.600903, 3.971738], [5.593568, 5.582709, 11.915213], [5.582613, 5.564515, 19.858688], [2.799523, 2.795903, 3.971738], [2.788568, 2.777709, 11.915213], [2.777613, 2.759515, 19.858688], [2.852802, 5.414616, 1.957953], [2.841847, 5.396422, 9.901428], [2.830892, 5.378228, 17.844903], [5.574355, 2.578407, 1.918063], [5.5634, 2.560213, 9.861538], [5.552445, 2.542019, 17.805013], [2.746243, 0.17719, 5.985523], [2.735288, 0.158996, 13.928998], [0.024691, 3.013399, 6.025412], [0.013736, 2.995205, 13.968887], [0.002781, 2.977011, 21.912362], [1.371918, 1.352918, 23.843052], [1.371918, 1.352918, 31.83983], [1.371918, 1.352918, 39.836608], [4.176918, 1.352016, 23.844448], [4.176918, 1.352016, 31.841226], [4.176918, 1.352016, 39.838004], [4.207044, 1.402049, 0.000698], [1.37283, 4.157918, 23.843052], [1.37283, 4.157918, 31.83983], [1.37283, 4.157918, 39.836608], [4.17783, 4.157016, 23.844448], [4.17783, 4.157016, 31.841226], [4.17783, 4.157016, 39.838004], [4.207956, 4.207049, 0.000698], [5.580817, 5.560081, 25.842945], [5.580817, 5.560081, 33.839723], [5.580817, 5.560081, 41.836501], [2.773931, 2.75508, 25.842945], [2.773931, 2.75508, 33.839723], [2.773931, 2.75508, 41.836501], [1.371918, 1.352918, 27.842838], [1.371918, 1.352918, 35.839616], [1.371918, 1.352918, 43.836394], [4.176918, 1.352016, 27.841441], [4.176918, 1.352016, 35.838219], [4.176918, 1.352016, 43.834997], [1.37283, 4.157918, 27.842838], [1.37283, 4.157918, 35.839616], [1.37283, 4.157918, 43.836394], [4.17783, 4.157016, 27.841441], [4.17783, 4.157016, 35.838219], [4.17783, 4.157016, 43.834997], [5.578931, 5.559852, 21.844556], [5.578931, 5.559853, 29.841334], [5.578931, 5.559853, 37.838112], [5.578931, 5.559853, 45.83489], [2.775817, 2.754852, 29.841334], [2.775817, 2.754853, 37.838112], [2.775817, 2.754853, 45.83489], [5.579874, 5.559966, 23.84375], [5.579874, 5.559967, 31.840528], [5.579874, 5.559967, 39.837306], [2.774874, 2.754966, 23.84375], [2.774874, 2.754966, 31.840528], [2.774874, 2.754967, 39.837306], [2.805, 2.805, -0.0], [5.579874, 5.559967, 27.842139], [5.579874, 5.559967, 35.838917], [5.579874, 5.559967, 43.835695], [2.774874, 2.754966, 27.842139], [2.774874, 2.754967, 35.838917], [2.774874, 2.754966, 43.835695], [2.774987, 5.559969, 25.842945], [2.774987, 5.559969, 33.839723], [2.774987, 5.559969, 41.836501], [5.579761, 2.754968, 25.842945], [5.579761, 2.754968, 33.839723], [5.579761, 2.754968, 41.836501], [2.774761, 5.559964, 21.844556], [2.774761, 5.559964, 29.841334], [2.774761, 5.559965, 37.838112], [2.774761, 5.559964, 45.83489], [5.579987, 2.754965, 29.841334], [5.579987, 2.754965, 37.838112], [5.579987, 2.754965, 45.83489]]}, "structure_after_relaxing_A": {"symbols": ["O", "O", "O", "O", "O", "O", "O", "O", "O", "O", "O", "O", "O", "O", "O", "O", "O", "O", "O", "O", "O", "O", "O", "O", "O", "O", "O", "O", "O", "O", "O", "O", "O", "Al", "Al", "Al", "Sc", "Sc", "Sc", "Sc", "Sc", "Sc", "Sc", "Sc", "Bi", "Bi", "Bi", "Bi", "Bi", "Bi", "Bi", "Bi", "Bi", "Bi", "Bi", "O", "O", "O", "O", "O", "O", "O", "O", "O", "O", "O", "O", "O", "O", "O", "O", "O", "O", "O", "O", "O", "O", "O", "O", "O", "O", "O", "O", "O", "O", "O", "O", "O", "O", "O", "O", "O", "O", "O", "Ta", "Ta", "Ta", "Ta", "Ta", "Ta", "Ta", "Ta", "Ta", "Ta", "Ta", "Ta", "Ta", "K", "K", "K", "K", "K", "K", "K", "K", "K", "K", "K", "K", "K"], "cell": [[5.61, 0.0, 0.0], [0.0, 5.61, 0.0], [-0.030126, -0.050033, 47.834085]], "positions": [[1.419019, 1.377763, 47.798536], [1.027135, 1.592874, 7.577507], [1.005769, 1.598582, 15.510631], [4.000372, 1.072598, 8.352954], [4.070705, 1.128139, 16.226148], [1.428858, 4.298541, 47.743022], [1.587719, 4.501014, 7.533997], [1.550073, 4.48499, 15.488615], [4.560955, 3.980738, 8.309443], [4.537155, 3.981178, 16.179916], [0.335253, 0.102303, 1.870939], [0.54527, 0.124712, 9.81851], [0.416526, 0.19237, 17.700916], [2.578652, 3.126981, 1.923834], [2.201466, 2.922986, 9.912273], [2.271337, 2.397666, 17.80812], [1.038871, 1.774394, 4.152448], [1.046414, 1.697145, 12.345159], [0.924202, 1.745217, 20.16329], [4.003869, 1.217784, 3.413597], [3.833756, 1.027691, 11.505083], [3.888799, 1.046734, 19.45016], [1.747599, 4.588945, 4.414367], [1.743379, 4.527727, 12.325343], [1.733909, 4.505957, 19.71734], [4.636028, 3.820507, 3.8038], [4.530721, 3.858273, 11.485266], [4.529944, 3.78127, 19.825222], [5.041633, 5.427782, 6.080548], [5.031866, 5.430706, 14.011915], [3.344048, 2.669974, 5.97243], [3.375669, 2.632432, 13.918153], [3.07468, 2.724159, 21.935889], [-0.008953, -0.014282, -0.082562], [5.599045, 5.591806, 7.943475], [5.546937, 5.566476, 15.835334], [2.794045, 2.786806, 7.943475], [2.834071, 2.848876, 15.87279], [5.569047, 5.590183, 3.959819], [5.593568, 5.582709, 11.915213], [5.630074, 5.54875, 19.802946], [2.795601, 2.851713, 3.960325], [2.788568, 2.777709, 11.915213], [2.681824, 2.758071, 19.831763], [2.609578, 5.409417, 1.593458], [2.841847, 5.396422, 9.901428], [2.738964, 5.661226, 17.872772], [5.433934, 2.414311, 2.144428], [5.5634, 2.560213, 9.861538], [5.584517, 2.414941, 17.702142], [2.688902, 0.165947, 6.061746], [2.735288, 0.158996, 13.928998], [-0.060459, 3.09121, 5.940065], [0.013736, 2.995205, 13.968887], [-0.242921, 2.96308, 21.629126], [1.414188, 1.304751, 23.811843], [1.371918, 1.352918, 31.83983], [1.376548, 1.367062, 39.834881], [4.222833, 1.298103, 23.91852], [4.176918, 1.352016, 31.841226], [4.173897, 1.367221, 39.843058], [4.235564, 1.460944, 0.202152], [1.42055, 4.103878, 23.86476], [1.37283, 4.157918, 31.83983], [1.376686, 4.164287, 39.832762], [4.229091, 4.095113, 23.990799], [4.17783, 4.157016, 31.841226], [4.173508, 4.164351, 39.840717], [4.20054, 4.320163, 0.115106], [5.654729, 5.530067, 25.884509], [5.580817, 5.560081, 33.839723], [5.592816, 5.576543, 41.83534], [2.779149, 2.688593, 25.883386], [2.773931, 2.75508, 33.839723], [2.762347, 2.77946, 41.832057], [1.396872, 1.324283, 27.886381], [1.371918, 1.352918, 35.839616], [1.378566, 1.384928, 43.858083], [4.201318, 1.324181, 27.862207], [4.176918, 1.352016, 35.838219], [4.177071, 1.385439, 43.814652], [1.397073, 4.12828, 27.874133], [1.37283, 4.157918, 35.839616], [1.378023, 4.181576, 43.871797], [4.200538, 4.128916, 27.850074], [4.17783, 4.157016, 35.838219], [4.178931, 4.18187, 43.825333], [5.521992, 5.306365, 21.938611], [5.587494, 5.540631, 29.852556], [5.578931, 5.559853, 37.838112], [5.520911, 5.617908, 45.85712], [2.794862, 2.741476, 29.853178], [2.775817, 2.754853, 37.838112], [2.847884, 2.776326, 45.823388], [5.576542, 5.571987, 23.896705], [5.579874, 5.559967, 31.840528], [5.58087, 5.569441, 39.882855], [2.773087, 2.761826, 23.909071], [2.774874, 2.754966, 31.840528], [2.774228, 2.764896, 39.803505], [2.790003, 2.806634, -0.11732], [5.596424, 5.545715, 27.870582], [5.579874, 5.559967, 35.838917], [5.572279, 5.596241, 43.937765], [2.787239, 2.738403, 27.87675], [2.774874, 2.754967, 35.838917], [2.775632, 2.788141, 43.760926], [2.796556, 5.536604, 25.88936], [2.774987, 5.559969, 33.839723], [2.77392, 5.58166, 41.836479], [5.599661, 2.734372, 25.892824], [5.579761, 2.754968, 33.839723], [5.580295, 2.775371, 41.838704], [2.763025, 5.600087, 21.832829], [2.785196, 5.548666, 29.860261], [2.774761, 5.559965, 37.838112], [2.778392, 5.58728, 45.795094], [5.588665, 2.744543, 29.859924], [5.579987, 2.754965, 37.838112], [5.585427, 2.796307, 45.86538]]}}, "run_times": ["r²SCAN relaxation of a strained layer in the DFT code, 4 runs (20 atoms): 30 to 66 s each on 16 vCPUs (AMD EPYC, Intel Xeon).", "r²SCAN bands and permittivity of a strained layer in the DFT code, 2 runs (20 atoms): 50 to 137 s each on 16 vCPUs (AMD EPYC, Intel Xeon).", "r²SCAN, HSE06, dielectric-dependent hybrid and spin–orbit levels of a strained layer in the DFT code, 2 runs (20 atoms): 238 to 251 s each on 16 vCPUs (AMD EPYC, Intel Xeon).", "r²SCAN relaxation of the superlattice (120 atoms): 603 s on 16 vCPUs (Intel Xeon)."]}